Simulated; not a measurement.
{"formula": "C14H11F2N3S", "space_group": "P-1", "property": "band gap", "method": {"name": "HSE06, without phonons or spin–orbit coupling, but for the values that name the coupling", "program": "dft", "known_error": "In our tests on crystals of molecules or rare-gas atoms, HSE06's gap was 2 to 4.6 eV narrower than our G₀W₀'s and 3.8 narrower than one measured band gap, though 0.3 above one edge of absorption."}, "notes": ["HSE06's band edges were sought on its k-mesh, at points where the ground state's bands lie at or near their edges, and where its own levels pointed to a narrower gap. So a place that symmetry doesn't fix is usually taken from those bands, and is only rough.", "Coordinates of k are in the reciprocal axes of the conventional cell."], "caution": "The crystal's structure or ground state is in some doubt; see the notes after the results.", "values": {"band_gap_eV": 4.28, "gap_type": "indirect", "valence_top_at": "near k = (0.33, −0.2, 0)", "conduction_bottom_at": "zone-boundary point k = (0, 0, 0.5)", "least_direct_gap_eV": 4.32, "least_direct_gap_at": "zone-boundary point k = (0, 0, 0.5)", "band_gap_with_spin_orbit_eV": 4.28}, "structure": {"cell": {"a": 7.195, "b": 8.709, "c": 10.876, "alpha": 104.57, "beta": 91.94, "gamma": 110.22}, "sites": [["C", "2i", 0.0247, 0.3029, 0.3654], ["C", "2i", 0.0471, 0.8152, 0.4535], ["C", "2i", 0.0753, 0.3025, 0.4903], ["C", "2i", 0.1581, 0.8182, 0.6989], ["C", "2i", 0.1605, 0.4212, 0.2977], ["C", "2i", 0.2232, 0.9349, 0.5249], ["C", "2i", 0.2313, 0.4855, 0.0347], ["C", "2i", 0.2326, 0.639, 0.1169], ["C", "2i", 0.2425, 0.3468, 0.0742], ["C", "2i", 0.2484, 0.483, 0.9055], ["C", "2i", 0.2853, 0.9386, 0.6479], ["C", "2i", 0.3009, 0.1894, 0.2075], ["C", "2i", 0.2689, 0.0631, 0.0771], ["C", "2i", 0.3458, 0.5566, 0.3832], ["H", "2i", 0.0069, 0.8135, 0.3563], ["H", "2i", 0.0725, 0.4809, 0.2569], ["H", "2i", 0.2133, 0.3953, 0.5466], ["H", "2i", 0.1204, 0.9639, 0.0555], ["H", "2i", 0.2231, 0.1274, 0.2762], ["H", "2i", 0.3051, 0.631, 0.4671], ["H", "2i", 0.4268, 0.0307, 0.701], ["H", "2i", 0.3795, 0.0034, 0.0678], ["H", "2i", 0.4602, 0.2542, 0.2441], ["H", "2i", 0.4423, 0.4973, 0.4147], ["H", "2i", 0.4308, 0.6429, 0.3309], ["N", "2i", 0.2198, 0.3165, 0.1879], ["N", "2i", 0.2382, 0.7693, 0.1816], ["N", "2i", 0.2658, 0.4828, 0.7996], ["S", "2i", 0.2977, 0.19, 0.9643], ["F", "2i", 0.2144, 0.821, 0.8198], ["F", "2i", 0.3403, 0.0537, 0.4737]], "relaxed_in": "r²SCAN+rVV10", "starting_structure": "a measured one from the Crystallography Open Database"}, "ground_state": {"method": "r²SCAN+rVV10", "program": "dft", "energy_above_hull_meV_per_atom": 334, "band_gap_eV": 3.5, "magnetic_order": "none"}, "notes_on_the_results": {"notes": ["Spin–orbit coupling doesn't change the gap in r²SCAN on this structure, and so is taken not to change HSE06's.", "The remaining notes are on the crystal's structure and ground state.", "Its volume ends 8% smaller and its cell's a ends 6% shorter than in the measured structure from which it began. The calculation leaves out thermal and zero-point expansion."]}, "run_times": {"this_property": ["HSE06 single point with band energies (62 atoms, 12 k-points, bands at 7 k-points): 33 s on 32 vCPUs (Intel Xeon).", "r²SCAN single point, 2 runs (62 atoms): 15 s (24 k-points) and 18 s (72 k-points) on 16 vCPUs.", "r²SCAN single point with band energies, 2 runs (62 atoms, 24 k-points): 13 s (bands at 22 k-points) and 35 s (bands at 95 k-points) on 16 vCPUs (AMD EPYC).", "r²SCAN+SOC single point with band energies (62 atoms, 24 k-points, with a search for the band edges over many further k-points): 24 s on 16 vCPUs (AMD EPYC).", "Together these used 46 vCPU-minutes.", "Of these, the runs added for a study of the band edges with spin–orbit coupling (methods run: r²SCAN, r²SCAN+SOC) used 28 vCPU-minutes.", "A calculation may also rest on runs that weren't added for it."]}}